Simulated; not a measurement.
{"formula": "MgF2", "space_group": "P4_2/mnm", "property": "a dopant's or impurity's charge states, levels and formation energy", "of": {"defect": "Cu on Mg's site"}, "series": ["Guests on Mg's site in MgF2 (P4_2/mnm)", "Cu on Mg's site in different crystals"], "results": {"r²SCAN": {"method": {"name": "r²SCAN supercell at one k-point, searched from several starting structures in PBEsol, corrected for its size, and set against HSE06's band edges", "program": "VASP 6.6.1 for the supercells and the alignment of the band edges, and our DFT code for the host's permittivities, gap in HSE06 and competing phases, with our own scripts for the search, the relaxations and the size correction", "known_error": "As it's run here, against 45 measured levels of 3d metals on a site (19 in Si or Ge), this method was 0.21 eV off on average, or 17% of the gap (101% at worst), and mostly too high, where guessing mid-gap is 24% off. Any that it didn't find in the gap (8) count as at its edge. That missed our pass mark, since it often mistook the change from one guest to another. As it's run here, 30 levels of 3d metals were 0.19 eV from measured ones on average, or 22% of their mean depth, and mostly too high. Any that it didn't find in the gap (1) count as at its edge. The tests of the method as it's run here weren't blind: the calculation, and our rules for which values count, were refined after results on those cases had been seen, though nothing was fitted to them. With earlier builds and no larger supercell, a blind test passed our mark on 28 levels of Ti to Cu, nearly all in tetrahedral semiconductors, whose depths were 0.18 eV from measured ones on average (21% of the mean depth), though both in gaps of over 3.5 eV were 0.8 eV too high. Formation energies were checked only for 8 interstitial 3d metals in Si, and were 0.43 eV (16%) from measured ones on average, and mostly too low.", "formation_energies": "They are VASP's, and aren't shifted to our DFT code's, since no repeat in that code gave one. Only one of the host's elements is set by our DFT code's formation energy of the host. VASP's PAW files here are lighter, and on 247 binary compounds such files' formation energies differed from our DFT code's by 2% on average, but by up to 0.6 eV an ion in oxides."}, "values": {"stable_charges": null, "transition_levels": null, "formation_energy_with_fermi_level_at_valence_band_top_eV": null, "formation_energy_with_fermi_level_in_mid_gap_eV": null}}, "HSE06": {"method": {"name": "HSE06 supercell at one k-point, with the atoms relaxed from where r²SCAN left them after a search in PBEsol, and corrected for its size", "program": "Our DFT code, after the semilocal runs in VASP 6.6.1, with our own scripts for the search, the relaxations and the size correction", "known_error": "As it's run here, against 45 measured levels of 3d metals on a site (19 in Si or Ge), this method was 0.18 eV off on average, or 16% of the gap (101% at worst), where guessing mid-gap is 24% off. Any that it didn't find in the gap (7) count as at its edge. That missed our pass mark, since it often mistook the change from one guest to another. As it's run here, 30 levels of 3d metals were 0.18 eV from measured ones on average, or 21% of their mean depth. Any that it didn't find in the gap (5) count as at its edge. The tests of the method as it's run here weren't blind: the calculation, and our rules for which values count, were refined after results on those cases had been seen, though nothing was fitted to them."}, "values": {"stable_charges": null, "transition_levels": null}}, "DD-RSH-CAM": {"method": {"name": "DD-RSH-CAM supercell at one k-point, with the atoms relaxed from where r²SCAN left them after a search in PBEsol, and corrected for its size", "program": "Our DFT code, after the semilocal runs in VASP 6.6.1, with our own scripts for the search, the relaxations and the size correction", "known_error": "As it's run here, against 42 measured levels of 3d metals on a site (19 in Si or Ge), this method was 0.23 eV off on average, or 19% of the gap (89% at worst), where guessing mid-gap is 24% off. Any that it didn't find in the gap (7) count as at its edge. That missed our pass mark, since it often mistook the change from one guest to another. It gave no value for 3 more. As it's run here, 27 levels of 3d metals were 0.44 eV from measured ones on average, or 51% of their mean depth. We count that as a miss. Any that it didn't find in the gap (7) count as at its edge. It gave no value for 3 more, which may be the harder ones. The tests of the method as it's run here weren't blind: the calculation, and our rules for which values count, were refined after results on those cases had been seen, though nothing was fitted to them."}, "values": {"stable_charges": null, "transition_levels": null}}}, "agreement": "No functional gave this defect settled charges or levels, so there are none to compare.", "explaining_quantities": {"about": "These are for the first supercell, and the charges that came out stable, except those whose energy is only an estimate. Each functional relaxes from the last one's structure, and stops once it's predicted to gain under 8 meV more (16 in r²SCAN, after its first step), so distances may be a few hundredths of an Å off its own minimum, or still the last one's. One k-point can split bonds that should be equal, by as much as 6% for a soft centre in a narrow gap, and so a splitting of that size doesn't show a real distortion. A guest's move off its site may be false too. Orbitals are Kohn–Sham ones at the supercell's one k-point, which misses the band edges, and count from that functional's own valence-band top with no correction for the cell's charge, so they aren't transition levels. The nearest atoms needn't all be bonded.", "host_band_edges_on_r²SCAN's_structure_with_the_mean_potentials_aligned": {"r²SCAN": {"valence_band_top_eV": 0.0, "conduction_band_bottom_eV": 8.05}, "HSE06": {"valence_band_top_eV": -1.13, "conduction_band_bottom_eV": 8.34}}, "r²SCAN": {"moments_and_shares": "within VASP's atomic spheres", "nearest_atoms_of_the_replaced_atom_Å": {"F": [1.98, 1.98, 1.99, 1.99, 1.99, 1.99]}, "by_charge": {"+1": {"is_settled": false, "no_atom_moved_in_this_functional": true, "nearest_atoms_Å": {"F": [1.91, 1.91, 1.92, 1.92, 1.92, 1.92]}, "guest_off_its_site_Å": 0.0, "largest_move_of_a_host_atom_Å": 0.07, "the_cell's_moment_μB": 2, "moment_on_the_guest_μB": 1.17, "highest_filled_orbital": {"eV": -0.18, "percent_on_the_guest": 0}, "lowest_empty_orbital": {"eV": 1.13, "percent_on_the_guest": 63}}, "0": {"is_settled": false, "no_atom_moved_in_this_functional": true, "nearest_atoms_Å": {"F": [1.92, 1.92, 2.06, 2.06, 2.08, 2.08]}, "guest_off_its_site_Å": 0.0, "largest_move_of_a_host_atom_Å": 0.09, "the_cell's_moment_μB": 1, "moment_on_the_guest_μB": 0.81, "highest_filled_orbital": {"eV": 2.49, "percent_on_the_guest": 80}, "lowest_empty_orbital": {"eV": 3.6, "percent_on_the_guest": 84}}, "-1": {"is_settled": false, "no_atom_moved_in_this_functional": true, "nearest_atoms_Å": {"F": [2.07, 2.07, 2.21, 2.22, 2.22, 2.23]}, "guest_off_its_site_Å": 0.01, "largest_move_of_a_host_atom_Å": 0.23, "the_cell's_moment_μB": 0, "highest_filled_orbital": {"eV": 6.71, "percent_on_the_guest": 94}, "lowest_empty_orbital": {"eV": 8.69, "percent_on_the_guest": 11}}}}, "HSE06": {"moments_and_shares": "Hirshfeld's and Voronoi's, in our DFT code", "nearest_atoms_of_the_replaced_atom_Å": {"F": [1.98, 1.98, 1.99, 1.99, 1.99, 1.99]}, "by_charge": {"+1": {"is_settled": false, "nearest_atoms_Å": {"F": [1.89, 1.89, 1.89, 1.89, 1.89, 1.89]}, "guest_off_its_site_Å": 0.0, "largest_move_of_a_host_atom_Å": 0.1, "the_cell's_moment_μB": 2, "moment_on_the_guest_μB": 1.3, "highest_filled_orbital": {"eV": -0.18, "percent_on_the_guest": 0}, "lowest_empty_orbital": {"eV": 3.25, "percent_on_the_guest": 64}}, "0": {"is_settled": false, "no_atom_moved_in_this_functional": true, "nearest_atoms_Å": {"F": [1.92, 1.92, 2.06, 2.06, 2.08, 2.08]}, "guest_off_its_site_Å": 0.0, "largest_move_of_a_host_atom_Å": 0.09, "the_cell's_moment_μB": 1, "moment_on_the_guest_μB": 0.86, "highest_filled_orbital": {"eV": 1.66, "percent_on_the_guest": 63}, "lowest_empty_orbital": {"eV": 6.37, "percent_on_the_guest": 84}}, "-1": {"is_settled": false, "nearest_atoms_Å": {"F": [2.1, 2.1, 2.22, 2.23, 2.23, 2.23]}, "guest_off_its_site_Å": 0.01, "largest_move_of_a_host_atom_Å": 0.24, "the_cell's_moment_μB": 0, "highest_filled_orbital": {"eV": 6.0, "percent_on_the_guest": 89}, "lowest_empty_orbital": {"eV": 10.12, "percent_on_the_guest": 4}}}}, "DD-RSH-CAM": {"moments_and_shares": "Hirshfeld's and Voronoi's, in our DFT code", "nearest_atoms_of_the_replaced_atom_Å": {"F": [1.99, 1.99, 1.99, 1.99, 1.99, 1.99]}, "by_charge": {"+1": {"is_settled": false, "nearest_atoms_Å": {"F": [1.86, 1.86, 1.86, 1.86, 1.87, 1.87]}, "guest_off_its_site_Å": 0.0, "largest_move_of_a_host_atom_Å": 0.13, "the_cell's_moment_μB": 2, "moment_on_the_guest_μB": 1.62, "highest_filled_orbital": {"eV": -0.17, "percent_on_the_guest": 0}, "lowest_empty_orbital": {"eV": 10.53, "percent_on_the_guest": 78}}, "0": {"is_settled": false, "nearest_atoms_Å": {"F": [1.93, 1.93, 2.05, 2.05, 2.07, 2.07]}, "guest_off_its_site_Å": 0.0, "largest_move_of_a_host_atom_Å": 0.09, "the_cell's_moment_μB": 1, "moment_on_the_guest_μB": 0.93, "highest_filled_orbital": {"eV": 0.96, "percent_on_the_guest": 41}, "lowest_empty_orbital": {"eV": 14.71, "percent_on_the_guest": 8}}, "-1": {"is_settled": false, "nearest_atoms_Å": {"F": [2.14, 2.14, 2.23, 2.24, 2.24, 2.24]}, "guest_off_its_site_Å": 0.01, "largest_move_of_a_host_atom_Å": 0.26, "the_cell's_moment_μB": 0, "highest_filled_orbital": {"eV": 5.23, "percent_on_the_guest": 88}, "lowest_empty_orbital": {"eV": 14.89, "percent_on_the_guest": 4}}, "-3": {"is_settled": false, "nearest_atoms_Å": {"F": [2.3, 2.31, 2.48, 2.69], "Mg": [2.69, 2.69, 2.85]}, "guest_off_its_site_Å": 1.48, "largest_move_of_a_host_atom_Å": 1.26, "the_cell's_moment_μB": 0, "highest_filled_orbital": {"eV": 9.24, "percent_on_the_guest": 42}, "lowest_empty_orbital": {"eV": 15.15, "percent_on_the_guest": 4}}}}}, "structure": {"host": {"relaxed_in": "r²SCAN", "relaxed_by": "our DFT code", "cell": {"a": 4.619, "c": 3.045}, "sites": [["Mg", "2a", 0, 0, 0], ["F", "4f", 0.303, 0.303, 0]], "starting_structure": "a measured one from the Crystallography Open Database"}, "defect_in_r²SCAN": {"supercell_vectors_Å": [[9.239, 0.0, -3.045], [0.0, 4.619, -9.134], [4.619, 9.239, 0.0]], "the_16_nearest_atoms_from_the_guest_by_charge_Å": {"+1, not settled": [["F", -1.35, -1.35, 0.0], ["F", 1.35, 1.35, 0.0], ["F", 0.89, -0.88, -1.46], ["F", -0.88, 0.89, 1.46], ["F", 0.89, -0.89, 1.46], ["F", -0.89, 0.89, -1.46], ["Mg", 0.0, 0.0, 3.09], ["Mg", 0.0, 0.0, -3.09], ["F", 1.39, -3.21, 0.0], ["F", -1.39, 3.22, 0.0], ["F", -3.22, 1.4, 0.01], ["F", 3.22, -1.4, -0.01], ["F", -1.39, -1.39, -3.03], ["F", 1.39, 1.39, 3.03], ["F", 1.39, 1.39, -3.04], ["F", -1.39, -1.39, 3.04]], "0, not settled": [["F", 1.36, 1.36, 0.0], ["F", -1.36, -1.36, 0.0], ["F", 0.93, -0.93, 1.59], ["F", -0.93, 0.93, -1.59], ["F", 0.93, -0.93, -1.6], ["F", -0.93, 0.93, 1.6], ["Mg", 0.0, 0.0, -3.06], ["Mg", 0.0, 0.0, 3.06], ["F", -3.22, 1.41, 0.0], ["F", 3.22, -1.41, 0.0], ["F", 1.4, -3.23, 0.0], ["F", -1.4, 3.23, 0.0], ["Mg", 2.3, 2.3, 1.54], ["Mg", -2.3, -2.3, -1.54], ["Mg", 2.3, 2.3, -1.54], ["Mg", -2.3, -2.3, 1.54]], "-1, not settled": [["F", -1.45, -1.47, 0.0], ["F", 1.47, 1.45, 0.0], ["F", -0.98, 0.97, -1.73], ["F", -0.98, 0.98, 1.73], ["F", 1.0, -0.98, 1.72], ["F", 1.0, -0.99, -1.72], ["Mg", 0.01, -0.01, -3.04], ["Mg", 0.01, 0.0, 3.04], ["F", -1.41, 3.23, 0.0], ["F", -3.23, 1.41, 0.0], ["F", 1.43, -3.24, 0.0], ["F", 3.25, -1.43, 0.0], ["Mg", -2.29, -2.31, -1.52], ["Mg", 2.31, 2.29, 1.52], ["Mg", -2.29, -2.31, 1.53], ["Mg", 2.31, 2.29, -1.53]]}}}, "notes": {"on all the methods": ["Charges from +1 to −3 were calculated, in a supercell of 78 atoms whose images lie 9.7 Å apart. There, at one mean-value k-point, away from Γ, VASP relaxed 24 defect structures with PBEsol, and then, with r²SCAN, the best at each charge that the defect held. A relaxation stops, often at its first step in the second functional, once it is predicted to gain under 4 meV more in the first or 8 meV in the second (16 after its first step), and that gain is counted. One that runs out of steps may have up to 50 meV left. The size correction (after Kumagai and Oba) uses a static permittivity of 4.6 to 5.4 by axis.", "Only the nearest neighbours are listed, so longer bonds may be left out.", "Every value leaves out spin–orbit coupling, which in r²SCAN hardly changes the host's gap.", "The host was relaxed with its symmetry kept. On a coarser k-mesh that both codes took, VASP's gap with the supercell's PAW files differs from our DFT code's in HSE06 by −0.035 eV (−0.4%), and in DD-RSH-CAM by −0.087 eV (−0.6%). The conduction-band bottom is set by our DFT code's gap, so depths below it from VASP's cells would change by as much against VASP's own.", "DD-RSH-CAM's share of exact exchange comes from the electronic permittivity in r²SCAN, and wasn't made self-consistent. Fitted to the screening in the random-phase approximation on r²SCAN's bands, its inverse range is 1.53 Å⁻¹.", "The search can miss a lower structure. In the quickest 59 settled defects of a random sample, twelve further random starting structures at each charge that they held lowered the least energy at some Fermi level by over 0.1 eV in 8, in r²SCAN's first supercell, and by up to 1.3 eV (26% of that gap). This record's search had no such random structures.", "To scale any error here, 0.1 eV is 1.1% of this crystal's gap in HSE06. The tests and other runs of ours that the methods' notes cite mostly used earlier builds of the programs."], "on r²SCAN": ["The band edges are HSE06's, by our DFT code, 9.5 eV apart, with the top placed by VASP. Aligned by the mean electrostatic potential, HSE06's valence-band top lies 1.13 eV below r²SCAN's, and its conduction-band bottom 0.29 eV above r²SCAN's, whose gap is 8.05 eV with the supercell's settings. Unless it is said below, a deep level stays put while those edges move, so its depth changes by that edge's shift.", "The defect's levels aren't settled, since at a charge of +1 a run didn't finish or didn't settle.", "The study goes on without counting those runs of the defect, so none of the numbers below is settled. As the Fermi level rises through the gap, the defect's charge goes from +1 to 0, then −1. (+1/0) lies 2.47 eV above the valence-band top and 6.99 eV below the conduction-band bottom. (0/−1) lies 6.45 eV above the valence-band top and 3.01 eV below the conduction-band bottom.", "At a charge of −1, it has 6 F at 2.07 to 2.23 Å, where Mg had 6 F at 1.99 Å. At a charge of 0, with one unpaired electron and 82% of the atoms' spin on one Cu, it has 6 F at 1.92 to 2.08 Å, where Mg had 6 F at 1.99 Å. At a charge of +1, with two unpaired electrons and 60% of the atoms' spin on one Cu, it has 6 F at 1.92 Å, where Mg had 6 F at 1.99 Å.", "Formation energy, not settled: 0.37 eV with the Fermi level in mid-gap (−2.10 eV at the valence-band top and −2.64 eV at the conduction-band bottom), under the conditions of growth that favour the defect most, with chemical potentials, counted from the elements at 0 K, of 0.00 eV for Cu and −5.97 eV for Mg, in equilibrium with solid CuF₂ from the Materials Project. Where the energy is below zero, the defect would form until it had moved the Fermi level.", "At a charge of −1 the defect can capture a hole from the valence-band top, which frees 6.45 eV. Its luminescence isn't settled, since its levels aren't, so these numbers are only for information. The atoms then move, by 1.9 amu^½ Å in mass-weighted distance, and give 1.63 eV to phonons, so the emission peaks at 4.82 eV. Of that relaxation, 0.67 eV is the correction for the cell's size, mostly for the ions' polarisation beyond it. The motion and its forces are only those within the cell. By the forces that set off that motion, the phonons' mean energy is 58 meV, and so the Huang–Rhys factor is 28. That makes the band 0.72 eV wide at half its height in the cold, and 0.81 eV at 300 K. The two states' parabolas cross 3.5 eV up, which is the classical barrier to capture without light. Any error in HSE06's gap passes into these energies.", "At a charge of +1 at least one starting structure didn't settle, or moved atoms too far out for this cell, and is left out. Where Cu has a partly filled d or f shell, its levels are less sure, since r²SCAN misplaces such a shell.", "The chemical potentials rest on energies at 0 K in r²SCAN, by our DFT code, of the elements, the host and any competing phases, each relaxed within its symmetry and searched for lower magnetic states in small cells. Those phases were picked from lists of known and predicted crystals by earlier calculations and learned potentials' estimates, so one may have been missed. Unmeasured cells that seem to be only the host with a little of the guest weren't counted.", "The formation energy depends only on the difference between the two chemical potentials, and other pairs may give the same."], "on HSE06": ["The defect's levels aren't settled, since at a charge of +1 a run didn't finish or didn't settle. The study goes on without counting those runs of the defect, so none of the numbers below is settled.", "Our DFT code then relaxed the perfect cell and five of the defect's structures in HSE06, on the same lattice. The perfect cell's atoms hardly moved. The valence-band top and the gap of 9.47 eV are HSE06's by our DFT code for the crystal's own cell, whose atoms were relaxed likewise, but on a k-mesh and with its symmetry kept. That hardly changed the gap.", "At each structure's end our DFT code searched for a lower electronic state, with the net spin free. The atoms were held in that search, so it can miss a state that is lower only once they have moved. For the states that count it found none more than 0.03 eV lower.", "As the Fermi level rises through the gap, the defect's charge goes from +1 to 0, then −1. (+1/0) lies 2.02 eV above the valence-band top and 7.44 eV below the conduction-band bottom. (0/−1) lies 6.54 eV above the valence-band top and 2.92 eV below the conduction-band bottom.", "Counting from the valence-band top, the study from r²SCAN's energies, in the same gap, has (+1/0) at 2.47 eV; (0/−1) at 6.45 eV.", "At a charge of −1, it has 6 F at 2.10 to 2.23 Å, where Mg had 6 F at 1.99 Å. At a charge of 0, with one unpaired electron and 86% of the atoms' spin on one Cu, it has 6 F at 1.92 to 2.08 Å, where Mg had 6 F at 1.99 Å. At a charge of +1, with two unpaired electrons and 65% of the atoms' spin on one Cu, it has 6 F at 1.89 Å, where Mg had 6 F at 1.99 Å.", "The defect's own relaxation in HSE06 gained 0.04 eV at +1, 0.00 eV at 0, 0.01 eV at −1, 0.01 eV at −2 and 0.01 eV at −3.", "At a charge of −1 the defect can capture a hole from the valence-band top, which frees 6.54 eV. Its luminescence isn't settled, since its levels aren't, so these numbers are only for information. The atoms then move, by 2.1 amu^½ Å in mass-weighted distance, and give 1.86 eV to phonons, so the emission peaks at 4.68 eV. Of that relaxation, 0.68 eV is the correction for the cell's size, mostly for the ions' polarisation beyond it. The motion and its forces are only those within the cell. By the forces that set off that motion, the phonons' mean energy is 57 meV, and so the Huang–Rhys factor is 33. That makes the band 0.77 eV wide at half its height in the cold, and 0.86 eV at 300 K. The two states' parabolas cross 2.9 eV up, which is the classical barrier to capture without light. Any error in HSE06's gap passes into these energies.", "At a charge of +1 at least one starting structure didn't settle, or moved atoms too far out for this cell, and is left out. Where Cu has a partly filled d or f shell, its levels are less sure, since its starting structures and spins come from semilocal functionals, and a hybrid too can misplace such a shell."], "on DD-RSH-CAM": ["The defect's levels aren't settled, since at a charge of +1 a run didn't finish or didn't settle. The study goes on without counting those runs of the defect, so none of the numbers below is settled.", "Our DFT code then relaxed the perfect cell and five of the defect's structures in DD-RSH-CAM, on the same lattice. The perfect cell's atoms moved by up to 0.01 Å, which gained 0.03 eV, and the defect's structures were given the same moves beforehand. The valence-band top and the gap of 14.21 eV are DD-RSH-CAM's by our DFT code for the crystal's own cell, whose atoms were relaxed likewise, but on a k-mesh and with its symmetry kept. That widened the gap by 0.01 eV. DD-RSH-CAM's share of exact exchange falls from 100% at short range to 51% at long range, which is the inverse of the crystal's electronic permittivity, and is half way between at 0.3 Å.", "At each structure's end our DFT code searched for a lower electronic state, with the net spin free. The atoms were held in that search, so it can miss a state that is lower only once they have moved. For the states that count it found none more than 0.03 eV lower.", "As the Fermi level rises through the gap, the defect's charge goes from +1 to 0, then −1, then −3. (+1/0) lies 5.01 eV above the valence-band top and 9.21 eV below the conduction-band bottom. (0/−1) lies 10.85 eV above the valence-band top and 3.37 eV below the conduction-band bottom. (−1/−3) lies 13.94 eV above the valence-band top and 0.27 eV below the conduction-band bottom. It takes more than one electron at once (negative U), and there the charge −2 lies 0.60 eV higher.", "Counting from the valence-band top, the study from r²SCAN's energies, in HSE06's gap of 9.5 eV, has (+1/0) at 2.47 eV; (0/−1) at 6.45 eV. That puts (+1/0) 6.99 eV and (0/−1) 3.01 eV below HSE06's conduction-band bottom.", "At a charge of −1, it has 6 F at 2.14 to 2.24 Å, where Mg had 6 F at 1.99 Å. At a charge of 0, with one unpaired electron and 93% of the atoms' spin on one Cu, it has 6 F at 1.93 to 2.07 Å, where Mg had 6 F at 1.99 Å. At a charge of +1, with two unpaired electrons and 81% of the atoms' spin on one Cu, it has 6 F at 1.86 Å, where Mg had 6 F at 1.99 Å. At a charge of −3, it has 4 F at 2.30 to 2.69 Å and 2 Mg at 2.69 Å, where Mg had 6 F at 1.99 Å (of which 3 F are now 3.16 to 3.48 Å away), and lies 1.5 Å off the site, and one F atom has moved 1.3 Å off its site.", "The defect's own relaxation in DD-RSH-CAM gained 0.20 eV at +1, 0.00 eV at 0, 0.05 eV at −1, 0.13 eV at −2 and 0.15 eV at −3.", "At a charge of +1 the defect can capture an electron from the conduction-band bottom, which frees 9.21 eV. Its luminescence isn't settled, since its levels aren't, so these numbers are only for information. The atoms then move, by 2.2 amu^½ Å in mass-weighted distance, and give 2.39 eV to phonons, so the emission peaks at 6.82 eV. Of that relaxation, 0.69 eV is the correction for the cell's size, mostly for the ions' polarisation beyond it. The motion and its forces are only those within the cell. By the forces that set off that motion, the phonons' mean energy is 68 meV, and so the Huang–Rhys factor is 35. That makes the band 0.95 eV wide at half its height in the cold, and 1.02 eV at 300 K. The two states' parabolas cross 4.9 eV up, which is the classical barrier to capture without light. Any error in DD-RSH-CAM's gap passes into these energies.", "At a charge of +1 at least one starting structure didn't settle, or moved atoms too far out for this cell, and is left out. Where Cu has a partly filled d or f shell, its levels are less sure, since its starting structures and spins come from semilocal functionals, and a hybrid too can misplace such a shell. That near the conduction-band bottom, and at so high a charge, (−1/−3) may not lie in the gap at all, given the error of the correction for the cell's size."]}, "run_times": ["HSE06 single point, with a search for lower states, in our DFT code, 2 runs (78 atoms): 225 to 406 s each on 8 vCPUs (AMD EPYC).", "HSE06 relaxation, with a search for lower states, in our DFT code, 6 runs (78 atoms): 119 to 541 s each on 8 vCPUs (AMD EPYC).", "HSE06 band edges of the host in our DFT code (6 atoms): 5 s on 16 vCPUs (AMD EPYC).", "HSE06 relaxation of the host's own cell in our DFT code (6 atoms): 10 s on 8 vCPUs (AMD EPYC).", "HSE06 band edges of the host in our DFT code (6 atoms): 11 s on 8 vCPUs (AMD EPYC).", "DD-RSH-CAM single point, with a search for lower states, in our DFT code, 2 runs (78 atoms): 546 to 6,333 s each on 8 vCPUs (AMD EPYC).", "DD-RSH-CAM relaxation, with a search for lower states, in our DFT code, 6 runs (78 atoms): 270 to 3,236 s each on 8 vCPUs (AMD EPYC, Intel Xeon).", "DD-RSH-CAM band edges of the host in our DFT code (6 atoms): 10 s on 16 vCPUs (AMD EPYC).", "DD-RSH-CAM relaxation of the host's own cell in our DFT code (6 atoms): 80 s on 8 vCPUs (Intel Xeon).", "DD-RSH-CAM band edges of the host in our DFT code (6 atoms): 14 s on 8 vCPUs (AMD EPYC)."]}